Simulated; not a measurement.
{"material": "amorphous SiO₂/largely crystalline HfO₂ with an oxide layer of 50% B and 50% Dy", "family": "dipole layers between amorphous silica and largely crystalline hafnia", "design": {"dopant": "B", "codopant": "Dy", "share": 50}, "added_cations_1e14_per_cm2": {"B": 3.63, "Dy": 3.63}, "method": "Learned potentials made this structure. NEP89 quenched the two films, and PET-MAD relaxed them, and then, with every mass set to 25 u, melted the middle of the stack at 5000 K, held it at 3200 K for 4.5 ps, cooled it to 1400 K in 9 ps and then to 100 K, and relaxed it. r²SCAN in our DFT code at 500 eV (PAW, Γ point, dipole correction) then relaxed it for up to 12 steps, towards 0.12 eV/Å. Atoms tagged 0 stayed where the potentials put them, and those tagged 2 moved as one body. The undoped stacks' and crystalline oxides' values were calculated beforehand in our DFT code, with the same PAW files. A threshold shift is the vacuum step of a blank, which is the same stack with a layer of HfO₂, less this stack's. The learned potential is poor for open 4f shells, so it melted Y in place of Dy, and only the DFT relaxation tells the two apart. There Dy is trivalent, with its 4f electrons held in the core, so their levels are left out of the gap.", "check_against_measurements": "This method missed its check: for six elements, differences between mean shifts were 0.32 V off, where 0.25 was allowed and predicting no change gives 0.44. That supports a large change's direction, and not its size. The other quantities are unchecked. No measured shift was compared for B. Measured with Dy alone, in other stacks: about −0.25 V from a 1 nm cap, of which an unknown share reached the interface (Van Elshocht et al., Journal of Vacuum Science and Technology B 27, 209, 2009).", "limits": "There is no silicon channel, gate metal or fixed charge, and the layer was put at the interface by hand. The potentials have no explicit long-range electrostatics. PET-MAD's energies favour large dipoles more than r²SCAN's do, so it probably exaggerates differences between layers. The slab's free faces can set its gap. The melt's height is fixed by an assumed volume for each oxide, which the added thickness mostly repeats.", "note": "This is one small glass. Its step scatters from glass to glass by 0.6 to 1.2 V, depending on the layer, so only the mean of many is a prediction. A state's shares are as our DFT code divides it among the atoms, and another division would give other shares.", "caution": "Some of these results are doubtful; see the notes after them.", "zero_of_the_shifts": "The blank only adds HfO₂ to HfO₂, which should shift nothing, yet its vacuum step lies 0.26 ± 0.05 V from that of the stack with no layer, for an unknown cause. So the zero of these shifts is unsure by about that much, and those from the blank were mostly more negative than the measured ones.", "threshold_shift_of_all_cells_V": {"mean": -0.361, "standard_error": 0.077, "cells": 128, "mean_from_the_stack_with_no_layer": -0.097}, "r2SCAN": {"vacuum_step_hafnia_less_silica_eV": -0.874, "slab_gap_eV": 4.375, "highest_filled_state_shares": {"O": 0.95, "Si": 0.03, "Hf": 0.0, "B": 0.0, "Dy": 0.01}, "lowest_empty_state_shares": {"O": 0.4, "Si": 0.0, "Hf": 0.6, "B": 0.0, "Dy": 0.0}, "threshold_shift_V": -0.392, "largest_force_left_eV_per_angstrom": 0.077, "dopants": {"B": {"effective_coordination_number": 2.97, "oxygen_bond_angstrom": 1.366, "share_of_its_oxygens_on_Si": 0.36, "share_of_its_oxygens_on_Hf": 0.45}, "Dy": {"effective_coordination_number": 4.9, "oxygen_bond_angstrom": 2.233, "share_of_its_oxygens_on_Si": 0.65, "share_of_its_oxygens_on_Hf": 0.4}}, "Si_O_Si_bridges": 41, "oxygens_on_one_Si": 14, "O_O_bonds": 0}, "structure_from_the_learned_potentials": {"cell_angstrom": [10.5, 10.5, 29.0], "elements": "O O Si O O O O O O Si Si O Si Si Si O O O Si O O O Si O O O Si Si O O Si O O O Si O Si O O Si O O O O O Si O Si O Si Si O O Si Si Si O O O O O Si O O O O Si Si O O O O Hf O O Hf Hf O O Hf O O O Hf O O O O O O O O O Hf O O O Hf Hf O O Hf O Hf O O Hf O Hf O Hf O O O Hf O Hf Hf O O O O O Hf Hf O Hf Hf Hf Hf O O O O O O Hf O O O O Hf O O O B Dy O O Dy O O O O B O B Dy O Dy B O O O", "tags": "01111011100000101111101111100001011011100010001001100011011011101101010121122121111122211211222211222111122221212111122222112112111111221122222211111111111111111111", "positions_angstrom": [[4.499, 5.243, 8.108], [2.035, 2.483, 9.637], [1.496, 3.634, 13.231], [6.035, 7.271, 13.509], [1.957, 7.497, 11.087], [5.368, 9.921, 7.938], [6.3, 4.625, 12.768], [7.567, 8.257, 9.483], [2.408, 2.6, 12.266], [0.792, 3.009, 8.759], [7.914, 2.068, 6.484], [8.447, 5.785, 8.618], [2.76, 0.124, 5.744], [0.438, 2.083, 5.974], [8.486, 6.92, 9.798], [2.792, 8.955, 5.331], [3.542, 4.374, 10.517], [9.997, 7.43, 10.074], [6.537, 5.897, 16.402], [6.074, 4.668, 10.083], [8.564, 8.178, 14.811], [0.823, 3.657, 5.589], [3.431, 8.059, 10.771], [6.423, 0.424, 9.867], [7.89, 6.132, 11.162], [8.729, 10.271, 10.726], [9.804, 0.052, 11.887], [3.788, 9.513, 8.132], [1.086, 4.467, 8.04], [6.609, 2.054, 5.479], [2.963, 7.455, 6.161], [4.392, 6.829, 10.28], [4.731, 3.863, 5.854], [0.275, 4.088, 12.202], [4.612, 5.303, 9.727], [4.02, 1.155, 5.326], [3.129, 2.822, 10.762], [9.242, 10.311, 13.376], [4.083, 8.746, 12.161], [8.201, 5.135, 7.161], [9.337, 1.757, 5.731], [6.716, 5.608, 6.592], [5.465, 4.642, 16.185], [8.079, 3.522, 7.188], [2.84, 0.066, 7.363], [6.01, 0.874, 8.354], [1.857, 2.51, 16.482], [5.057, 2.26, 6.012], [9.622, 5.495, 6.39], [9.787, 3.117, 11.319], [7.31, 9.635, 10.363], [3.342, 8.028, 7.638], [1.396, 0.926, 5.284], [5.08, 5.308, 6.579], [9.554, 9.381, 14.668], [7.065, 4.677, 11.366], [7.493, 1.018, 7.675], [0.522, 9.527, 11.562], [10.162, 1.62, 11.787], [1.676, 6.366, 6.178], [4.3, 1.768, 10.95], [5.608, 8.612, 12.845], [10.027, 3.199, 9.716], [4.261, 6.503, 5.781], [3.486, 9.331, 9.74], [7.819, 5.571, 15.502], [0.707, 5.04, 6.528], [0.38, 7.868, 11.417], [0.707, 1.94, 7.556], [2.598, 4.639, 13.801], [5.08, 1.998, 7.625], [6.63, 9.089, 11.707], [9.054, 4.753, 22.177], [5.658, 10.347, 19.782], [7.394, 8.187, 18.258], [3.802, 2.166, 23.283], [7.302, 2.167, 23.285], [9.284, 10.213, 16.105], [5.551, 6.115, 23.658], [1.973, 9.043, 18.43], [2.124, 10.284, 20.107], [5.468, 7.564, 19.679], [4.345, 2.006, 14.63], [9.191, 9.069, 18.45], [0.298, 8.889, 21.901], [9.055, 3.311, 23.707], [3.802, 8.889, 21.898], [3.723, 5.048, 18.132], [9.181, 2.335, 19.422], [3.806, 6.167, 21.699], [9.148, 7.632, 19.924], [0.286, 7.837, 18.017], [7.296, 8.888, 21.9], [9.046, 10.001, 22.184], [7.3, 6.169, 21.699], [9.047, 0.867, 23.657], [2.034, 4.982, 20.052], [0.29, 6.348, 19.551], [5.55, 10.005, 22.187], [7.306, 3.638, 21.891], [2.051, 3.308, 23.701], [0.271, 1.202, 19.694], [5.525, 2.389, 19.882], [3.419, 1.035, 16.245], [8.954, 10.337, 20.058], [0.302, 6.169, 21.698], [5.554, 4.755, 22.176], [5.55, 0.87, 23.664], [0.299, 7.412, 23.287], [7.094, 2.715, 17.96], [3.8, 7.413, 23.287], [0.648, 9.072, 14.68], [9.046, 8.557, 23.712], [5.79, 7.316, 16.518], [5.496, 3.847, 18.356], [1.984, 7.537, 19.892], [7.339, 6.619, 19.658], [0.3, 2.166, 23.281], [2.05, 6.113, 23.654], [3.804, 3.637, 21.889], [2.05, 0.866, 23.654], [0.298, 0.918, 21.698], [4.009, 2.44, 17.792], [7.286, 1.295, 19.473], [7.296, 7.413, 23.288], [0.488, 4.939, 17.998], [2.149, 3.847, 18.224], [2.05, 10.0, 22.182], [5.399, 8.765, 17.936], [3.732, 6.465, 19.602], [3.604, 7.841, 18.014], [8.986, 5.13, 19.916], [1.983, 2.3, 19.487], [0.329, 10.399, 18.26], [3.808, 0.918, 21.7], [2.05, 8.556, 23.71], [3.906, 1.156, 19.607], [9.998, 2.767, 16.411], [7.297, 0.919, 21.701], [0.302, 3.638, 21.887], [5.547, 8.56, 23.716], [2.054, 4.752, 22.176], [9.05, 6.115, 23.656], [5.553, 3.313, 23.702], [8.229, 3.539, 11.456], [8.019, 0.166, 16.38], [8.189, 6.561, 13.582], [0.749, 2.785, 14.386], [7.188, 0.351, 15.297], [4.685, 4.174, 14.215], [5.509, 9.977, 13.826], [7.055, 5.435, 17.959], [10.13, 7.218, 12.65], [2.124, 9.801, 16.408], [5.955, 10.318, 15.116], [3.687, 10.406, 18.088], [1.68, 9.811, 15.126], [8.929, 3.948, 17.828], [5.111, 10.146, 16.16], [3.804, 0.747, 12.819], [0.642, 2.683, 15.753], [5.558, 5.046, 20.039], [7.684, 0.168, 17.707], [2.408, 0.224, 14.396]]}, "structure_after_r2SCAN": {"cell_angstrom": [10.5, 10.5, 29.0], "elements": "O O Si O O O O O O Si Si O Si Si Si O O O Si O O O Si O O O Si Si O O Si O O O Si O Si O O Si O O O O O Si O Si O Si Si O O Si Si Si O O O O O Si O O O O Si Si O O O O Hf O O Hf Hf O O Hf O O O Hf O O O O O O O O O Hf O O O Hf Hf O O Hf O Hf O O Hf O Hf O Hf O O O Hf O Hf Hf O O O O O Hf Hf O Hf Hf Hf Hf O O O O O O Hf O O O O Hf O O O B Dy O O Dy O O O O B O B Dy O Dy B O O O", "tags": "01111011100000101111101111100001011011100010001001100011011011101101010121122121111122211211222211222111122221212111122222112112111111221122222211111111111111111111", "positions_angstrom": [[4.499, 5.243, 8.108], [2.022, 2.508, 9.648], [1.459, 3.849, 13.096], [5.971, 7.38, 13.535], [1.953, 7.581, 11.116], [5.368, 9.921, 7.938], [6.356, 4.774, 12.777], [7.568, 8.292, 9.475], [2.388, 2.746, 12.237], [0.792, 3.009, 8.759], [7.914, 2.068, 6.484], [8.447, 5.785, 8.618], [2.76, 0.124, 5.744], [0.438, 2.083, 5.974], [8.502, 6.959, 9.772], [2.792, 8.955, 5.331], [3.492, 4.482, 10.481], [10.01, 7.479, 10.053], [6.416, 6.309, 16.31], [6.05, 4.746, 10.105], [8.458, 8.444, 14.717], [0.823, 3.657, 5.589], [3.425, 8.131, 10.778], [6.38, 0.434, 9.88], [7.909, 6.203, 11.143], [8.73, 10.364, 10.628], [9.791, 0.172, 11.797], [3.788, 9.513, 8.132], [1.086, 4.467, 8.04], [6.609, 2.054, 5.479], [2.963, 7.455, 6.161], [4.387, 6.907, 10.268], [4.731, 3.863, 5.854], [0.289, 4.24, 11.988], [4.601, 5.38, 9.719], [4.02, 1.155, 5.326], [3.112, 2.931, 10.742], [9.149, 10.524, 13.263], [4.105, 8.852, 12.126], [8.201, 5.135, 7.161], [9.337, 1.757, 5.731], [6.716, 5.608, 6.592], [5.346, 5.066, 16.054], [8.079, 3.522, 7.188], [2.84, 0.066, 7.363], [6.01, 0.874, 8.354], [1.755, 2.922, 16.336], [5.057, 2.26, 6.012], [9.622, 5.495, 6.39], [9.773, 3.206, 11.226], [7.317, 9.672, 10.359], [3.342, 8.028, 7.638], [1.396, 0.926, 5.284], [5.08, 5.308, 6.579], [9.449, 9.648, 14.591], [7.08, 4.764, 11.356], [7.493, 1.018, 7.675], [0.487, 9.61, 11.527], [10.202, 1.725, 11.696], [1.676, 6.366, 6.178], [4.312, 1.914, 10.933], [5.602, 8.735, 12.85], [9.968, 3.22, 9.621], [4.261, 6.503, 5.781], [3.459, 9.382, 9.728], [7.783, 5.89, 15.552], [0.707, 5.04, 6.528], [0.368, 7.95, 11.405], [0.707, 1.94, 7.556], [2.552, 4.875, 13.638], [5.08, 1.998, 7.625], [6.712, 9.125, 11.747], [8.904, 5.237, 22.053], [5.529, 10.813, 19.639], [7.256, 8.648, 18.151], [3.653, 2.65, 23.158], [7.153, 2.651, 23.16], [9.17, 10.525, 15.992], [5.402, 6.6, 23.533], [1.832, 9.479, 18.335], [1.988, 10.751, 19.984], [5.314, 8.017, 19.564], [4.307, 2.282, 14.526], [9.056, 9.523, 18.343], [0.149, 9.374, 21.777], [8.905, 3.795, 23.582], [3.652, 9.373, 21.774], [3.571, 5.462, 17.998], [9.044, 2.811, 19.263], [3.657, 6.651, 21.575], [9.013, 8.101, 19.82], [0.144, 8.278, 17.903], [7.147, 9.372, 21.775], [8.897, 10.486, 22.06], [7.151, 6.653, 21.575], [8.898, 1.351, 23.532], [1.887, 5.437, 19.913], [0.14, 6.8, 19.423], [5.4, 10.49, 22.063], [7.157, 4.123, 21.766], [1.902, 3.793, 23.576], [0.115, 1.668, 19.564], [5.379, 2.85, 19.776], [3.306, 1.42, 16.153], [8.812, 10.815, 19.94], [0.153, 6.654, 21.573], [5.405, 5.239, 22.051], [5.401, 1.354, 23.539], [0.149, 7.896, 23.163], [6.943, 3.164, 17.831], [3.651, 7.897, 23.163], [0.548, 9.372, 14.616], [8.897, 9.041, 23.587], [5.693, 7.739, 16.403], [5.344, 4.282, 18.256], [1.841, 7.988, 19.784], [7.2, 7.09, 19.547], [0.151, 2.65, 23.157], [1.9, 6.598, 23.529], [3.655, 4.122, 21.765], [1.901, 1.351, 23.53], [0.149, 1.402, 21.574], [3.891, 2.842, 17.657], [7.154, 1.765, 19.346], [7.147, 7.897, 23.164], [0.333, 5.386, 17.869], [1.98, 4.295, 18.08], [1.9, 10.485, 22.058], [5.249, 9.181, 17.829], [3.584, 6.895, 19.473], [3.453, 8.256, 17.886], [8.834, 5.6, 19.769], [1.835, 2.75, 19.332], [0.19, 10.843, 18.152], [3.658, 1.402, 21.576], [1.9, 9.04, 23.586], [3.766, 1.605, 19.482], [9.896, 3.167, 16.317], [7.148, 1.403, 21.576], [0.153, 4.123, 21.763], [5.398, 9.044, 23.592], [1.904, 5.237, 22.051], [8.901, 6.6, 23.531], [5.403, 3.797, 23.578], [8.214, 3.599, 11.405], [7.927, 0.554, 16.257], [8.155, 6.742, 13.563], [0.607, 3.119, 14.262], [7.092, 0.707, 15.172], [4.638, 4.451, 14.114], [5.477, 10.134, 13.78], [6.864, 5.877, 17.885], [10.102, 7.327, 12.641], [1.972, 10.232, 16.321], [5.878, 10.625, 15.033], [3.558, 10.818, 17.982], [1.558, 10.162, 15.03], [8.767, 4.42, 17.653], [5.005, 10.539, 16.064], [3.812, 0.929, 12.796], [0.528, 3.064, 15.637], [5.38, 5.506, 19.928], [7.605, 0.636, 17.578], [2.296, 0.528, 14.263]]}, "notes_on_the_results": {"known_limit": "Where our DFT code holds a lanthanide's 4f shell in the core, it uses pslibrary's PAW files with an added f projector. That projector was set by agreement with VASP, so a repeat in VASP isn't wholly independent. "}, "run_times": ["melt and quench of 2 cells with the learned potential PET-MAD, 64 runs (164 atoms): 2,063 to 5,415 s each on 4 vCPUs (AMD EPYC, Intel Xeon).", "r²SCAN relaxation in our DFT code, 128 runs (164 atoms): 121 to 945 s each on 16 vCPUs (AMD EPYC, Intel Xeon).", "HSE06 single point in our DFT code, 4 runs (164 atoms): 488 to 1,310 s each on 16 vCPUs (AMD EPYC, Intel Xeon)."]}